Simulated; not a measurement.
{"material": "amorphous AlN on monolayer WSe₂", "family": "amorphous insulators on monolayer channels", "design": {"channel": "WSe2", "host": "Al", "guest": null, "share": 0.4, "nitrogen": 1}, "what": "one periodic stack of amorphous AlN and monolayer WSe₂, with two interfaces", "formula": "Al85W12H8N87OSe24", "method": "A stack is periodic, with one perfect trigonal prismatic sheet of 12 formula units between the two faces of a film of the insulator. The film was melted and quenched alone by the learned potential PET-MAD, with every mass set to 25 u, and four hydrogens on each face, which extra anions balance (two H₂O in an oxide). Restraints kept it within 21 Å, the anions apart, and each hydrogen on an anion near its face. That potential, with D3's dispersion, laid the sheet on the film and set the stack's height. Then r²SCAN+rVV10 relaxed its atoms for up to about eight steps at Γ, and r²SCAN at one other k-point lined up the sheet and the film's middle by the potentials at their atoms. The insulator's edges are medians over 6 cells of the glass alone, which PET-MAD quenched and r²SCAN relaxed. They are from PBE0 with 1/ε∞ of exact exchange, in one snapshot of PET-MAD's zero-point and 300 K vibrations. The sheet is cut from the 2H crystal, as r²SCAN+rVV10 relaxes that. Its edges are the free sheet's in HSE06, each moved as spin–orbit coupling moves r²SCAN's. The code is our DFT code, but for the crystal, the spin–orbit shifts and the glass's ε∞, which are VASP's.", "check_against_measurements": {"summary": "This method failed its check, against 20 barriers for holes by photoemission on MoS₂ and WS₂ of one or more layers. A change of insulator was 1.31 eV off (root mean square), where 0.5 was allowed and predicting no change gives 1.28. The values were 1.0 eV off, and the worst, one each of TiO₂ and ZnO, 2.5 eV. Three changes of channel on silica were 0.95 eV off, against 0.57. Six conduction edges by internal photoemission were from 0.4 eV too low to 1.4 eV too high. These figures are from before hydrogen was tethered to the anions in the melt. The channel's gap, which the barrier for electrons subtracts, is unchecked, as are the density, the permittivity and the bonds.", "properties": {}}, "caveats": ["The barriers rest on the dipoles of the film's faces, which the potential and the assumed amount of hydrogen set, and the standard errors leave that out. The potential feels no long-range field, and nothing keeps a film unpolarised. So a stack's barriers are for the film's middle, between faces whose own can differ by 2 eV. An insulator that is grown on a sheet may meet it quite differently, and its screening of the sheet's gap isn't included.", "A stack has a gap if r²SCAN gives it over 0.3 eV at its one k-point. The others are averaged in, and the mean is unsound if they are the majority.", "By our own rule, a cell is partly crystallised if its cations' strongest Bragg peak is over half a perfect crystal's. Glassy ones have 0.15 to 0.4 of it, and some lie between.", "The hybrid's gaps of these glasses can miss those of real films by about 2 eV either way. Silica's is 9.9 eV against a measured 8.9 (Afanas'ev and Stesmans, 2000).", "The quick quench leaves defects in some films, such as molecules of water, or silicon with under four anions."], "this_stack": {"electron_barrier_ev": 0.314, "hole_barrier_ev": 1.562, "r2scan_gap_at_one_k_point_ev": 1.758}, "mean_of_all_stacks": {"electron_barrier_ev": 0.89, "hole_barrier_ev": 0.985, "percent_with_a_gap": 100.0}, "partly_crystallised": false, "strongest_bragg_peak_of_the_cations": 0.195, "closest_pair_across_without_hydrogen": {"atoms": "Se–Al", "angstrom": 2.83}, "hydrogens_on_no_anion": 0, "oxygens_with_two_or_more_hydrogens": 0, "quench_ps": 13.8, "structure_from_learned_potential": {"lattice_angstrom": [[11.424, 0.0, 0.0], [-5.712, 9.894, 0.0], [0.0, 0.0, 26.751]], "sites_fractional": [["W", 0.1688, 0.6642, 0.0566], ["Se", 0.8357, 0.3307, 0.9944], ["Se", 0.8351, 0.3308, 0.1192], ["W", 0.3358, 0.998, 0.056], ["Se", 0.002, 0.6633, 0.994], ["Se", 0.0014, 0.6636, 0.1181], ["W", 0.1696, 0.1661, 0.0559], ["Se", 0.8335, 0.8299, 0.9943], ["Se", 0.8388, 0.8333, 0.1185], ["W", 0.3363, 0.4985, 0.0573], ["Se", 1.0, 0.1629, 0.9953], ["Se", 0.0019, 0.1639, 0.1184], ["W", 0.4989, 0.8283, 0.0568], ["Se", 0.1694, 0.497, 0.9945], ["Se", 0.1695, 0.4983, 0.119], ["W", 0.5036, 0.3318, 0.0572], ["Se", 0.169, 0.9984, 0.9935], ["Se", 0.169, 0.0003, 0.1166], ["W", 0.6686, 0.664, 0.0576], ["Se", 0.3393, 0.3346, 0.9954], ["Se", 0.3351, 0.3306, 0.1192], ["W", 0.8339, 0.9966, 0.0567], ["Se", 0.5022, 0.6637, 0.9947], ["Se", 0.5018, 0.6646, 0.1199], ["W", 0.6682, 0.165, 0.0567], ["Se", 0.3347, 0.8299, 0.9939], ["Se", 0.3336, 0.8313, 0.119], ["W", 0.8349, 0.497, 0.0565], ["Se", 0.5027, 0.1655, 0.9942], ["Se", 0.5012, 0.1637, 0.119], ["W", 0.0025, 0.8309, 0.0557], ["Se", 0.6688, 0.4986, 0.9948], ["Se", 0.67, 0.4976, 0.1197], ["W", 0.0019, 0.3313, 0.057], ["Se", 0.6654, 0.9949, 0.9953], ["Se", 0.6658, 0.9964, 0.1179], ["Al", 0.6489, 0.3018, 0.6726], ["Al", 0.8086, 0.6626, 0.2981], ["N", 0.2883, 0.6365, 0.3916], ["Al", 0.7417, 0.1361, 0.4663], ["Al", 0.9139, 0.2565, 0.3377], ["Al", 0.4466, 0.5955, 0.6092], ["N", 0.6557, 0.3629, 0.379], ["N", 0.8165, 0.1153, 0.8876], ["Al", 0.0141, 0.6639, 0.6149], ["Al", 0.2231, 0.4912, 0.231], ["N", 0.0725, 0.431, 0.3326], ["Al", 0.8093, 0.8077, 0.391], ["Al", 0.3123, 0.3231, 0.3936], ["N", 0.1298, 0.853, 0.2125], ["Al", 0.9899, 0.123, 0.8847], ["N", 0.0133, 0.2099, 0.8153], ["N", 0.1747, 0.9464, 0.828], ["N", 0.139, 0.9816, 0.3396], ["N", 0.6651, 0.7551, 0.5058], ["Al", 0.2253, 0.2972, 0.8338], ["N", 0.4513, 0.9849, 0.7886], ["Al", 0.616, 0.2939, 0.493], ["Al", 0.9144, 0.8077, 0.7136], ["N", 0.477, 0.4928, 0.386], ["N", 0.3125, 0.7364, 0.6843], ["Al", 0.2527, 0.368, 0.6971], ["N", 0.1674, 0.2283, 0.8956], ["N", 0.4089, 0.9643, 0.6152], ["Al", 0.0823, 0.3822, 0.7883], ["N", 0.8426, 0.2009, 0.4006], ["Al", 0.6922, 0.5469, 0.6016], ["N", 0.8926, 0.9687, 0.4374], ["N", 0.6239, 0.1886, 0.4431], ["Al", 0.8239, 0.5299, 0.5185], ["N", 0.348, 0.5463, 0.2855], ["Al", 0.3806, 0.2409, 0.6879], ["N", 0.9419, 0.7083, 0.4983], ["Al", 0.7337, 0.0696, 0.739], ["N", 0.116, 0.8528, 0.5911], ["Al", 0.3019, 0.1389, 0.3255], ["Al", 0.2111, 0.9785, 0.4107], ["Al", 0.315, 0.1601, 0.4877], ["N", 0.9944, 0.7005, 0.6849], ["N", 0.2487, 0.9546, 0.7085], ["N", 0.1535, 0.3246, 0.4233], ["N", 0.7079, 0.9679, 0.5941], ["Al", 0.3531, 0.3237, 0.5808], ["Al", 0.2707, 0.7789, 0.4211], ["N", 0.2678, 0.4497, 0.629], ["N", 0.6443, 0.4726, 0.4841], ["N", 0.135, 0.3128, 0.2317], ["Al", 0.1973, 0.0706, 0.7594], ["N", 0.0018, 0.9563, 0.7583], ["Al", 0.9114, 0.0265, 0.7934], ["Al", 0.1601, 0.3222, 0.3008], ["Al", 0.4745, 0.1368, 0.5852], ["Al", 0.6432, 0.5014, 0.4091], ["N", 0.1152, 0.7813, 0.405], ["Al", 0.7281, 0.9187, 0.8621], ["Al", 0.2626, 0.6297, 0.3181], ["N", 0.1424, 0.4444, 0.7209], ["N", 0.267, 0.2717, 0.5205], ["Al", 0.9522, 0.6519, 0.4288], ["N", 0.8184, 0.847, 0.3237], ["Al", 0.4346, 0.9616, 0.3301], ["N", 0.5544, 0.5381, 0.8249], ["Al", 0.4655, 0.9976, 0.4731], ["Al", 0.9809, 0.1539, 0.2378], ["Al", 0.9697, 0.1694, 0.4303], ["N", 0.4687, 0.1461, 0.3206], ["N", 0.4559, 0.7183, 0.7668], ["N", 0.5464, 0.7968, 0.863], ["Al", 0.1431, 0.7333, 0.2519], ["N", 0.9468, 0.9787, 0.5499], ["N", 0.4564, 0.1416, 0.5172], ["Al", 0.7977, 0.3669, 0.7685], ["N", 0.91, 0.9188, 0.662], ["Al", 0.6047, 0.0287, 0.6297], ["Al", 0.2735, 0.6106, 0.7663], ["N", 0.6552, 0.4657, 0.662], ["N", 0.2831, 0.7983, 0.4931], ["N", 0.1427, 0.4719, 0.5179], ["N", 0.3583, 0.1855, 0.6192], ["N", 0.4226, 0.7222, 0.5712], ["N", 0.3175, 0.2258, 0.7987], ["N", 0.5696, 0.7002, 0.6616], ["Al", 0.6691, 0.8755, 0.3342], ["Al", 0.3198, 0.7755, 0.6107], ["Al", 0.1111, 0.7989, 0.3375], ["Al", 0.5931, 0.8512, 0.5432], ["N", 0.8317, 0.3874, 0.6995], ["Al", 0.9721, 0.8866, 0.6029], ["N", 0.8092, 0.6508, 0.3949], ["N", 0.9757, 0.6562, 0.2995], ["N", 0.6477, 0.3847, 0.7873], ["Al", 0.5932, 0.5665, 0.6973], ["N", 0.1384, 0.6041, 0.6107], ["N", 0.9128, 0.1903, 0.4974], ["N", 0.9492, 0.4219, 0.8111], ["N", 0.5987, 0.9754, 0.3103], ["Al", 0.5014, 0.1787, 0.3938], ["Al", 0.2583, 0.9867, 0.6346], ["Al", 0.2059, 0.5587, 0.6658], ["N", 0.7207, 0.1896, 0.7835], ["N", 0.9465, 0.2927, 0.6057], ["Al", 0.7353, 0.836, 0.6314], ["N", 0.621, 0.4819, 0.2901], ["N", 0.4296, 0.4197, 0.7166], ["N", 0.3885, 0.9661, 0.4048], ["N", 0.6219, 0.7888, 0.3959], ["Al", 0.973, 0.8523, 0.2163], ["Al", 0.1168, 0.4723, 0.3993], ["N", 0.8153, 0.7046, 0.2301], ["N", 0.7939, 0.7322, 0.5934], ["N", 0.9882, 0.1587, 0.3131], ["Al", 0.556, 0.1847, 0.7819], ["N", 0.1909, 0.1825, 0.7008], ["N", 0.2694, 0.8041, 0.3077], ["Al", 0.0237, 0.0131, 0.4891], ["Al", 0.7846, 0.3312, 0.4071], ["Al", 0.1164, 0.4378, 0.585], ["Al", 0.2763, 0.8806, 0.805], ["N", 0.5036, 0.1881, 0.7136], ["Al", 0.4945, 0.7813, 0.7025], ["N", 0.9063, 0.9451, 0.8592], ["N", 0.9013, 0.1523, 0.7096], ["N", 0.7572, 0.6508, 0.7342], ["N", 0.5827, 0.9724, 0.6963], ["Al", 0.8123, 0.3401, 0.5856], ["Al", 0.4477, 0.6284, 0.4116], ["Al", 0.8506, 0.2244, 0.8312], ["Al", 0.5462, 0.5625, 0.5081], ["Al", 0.9354, 0.3062, 0.6788], ["Al", 0.6909, 0.8765, 0.4547], ["Al", 0.8277, 0.7827, 0.5272], ["Al", 0.2372, 0.394, 0.4867], ["N", 0.8055, 0.1015, 0.2215], ["Al", 0.5413, 0.8812, 0.8036], ["Al", 0.713, 0.1208, 0.2718], ["N", 0.123, 0.5696, 0.243], ["N", 0.7292, 0.9602, 0.7908], ["Al", 0.8821, 0.106, 0.5628], ["N", 0.7961, 0.3037, 0.2963], ["N", 0.397, 0.5669, 0.4786], ["N", 0.7961, 0.3492, 0.5166], ["N", 0.297, 0.2943, 0.3239], ["Al", 0.1665, 0.766, 0.7125], ["N", 0.2621, 0.4812, 0.8157], ["N", 0.1765, 0.7054, 0.7805], ["Al", 0.4618, 0.6333, 0.8278], ["N", 0.9048, 0.673, 0.8247], ["Al", 0.9892, 0.997, 0.3113], ["Al", 0.4353, 0.0011, 0.714], ["Al", 0.9866, 0.8574, 0.8287], ["Al", 0.7298, 0.5771, 0.799], ["Al", 0.0118, 0.6037, 0.8137], ["Al", 0.9755, 0.4876, 0.2876], ["N", 0.9609, 0.4776, 0.4316], ["Al", 0.6379, 0.3271, 0.3127], ["Al", 0.3066, 0.6502, 0.5132], ["Al", 0.4507, 0.4717, 0.3141], ["Al", 0.9648, 0.3827, 0.4916], ["Al", 0.4737, 0.3799, 0.7812], ["N", 0.6096, 0.9625, 0.4876], ["Al", 0.0056, 0.0763, 0.6975], ["N", 0.5135, 0.4967, 0.5754], ["O", 0.0029, 0.0065, 0.2415], ["N", 0.6491, 0.2096, 0.6145], ["N", 0.343, 0.1844, 0.4156], ["N", 0.8471, 0.523, 0.5885], ["Al", 0.1356, 0.831, 0.5149], ["N", 0.166, 0.987, 0.4791], ["Al", 0.8234, 0.5502, 0.694], ["H", 0.2141, 0.9445, 0.2089], ["H", 0.7333, 0.7093, 0.2181], ["H", 0.6241, 0.4905, 0.2519], ["H", 0.757, 0.0063, 0.2075], ["H", 0.5545, 0.5014, 0.8599], ["H", 0.775, 0.1301, 0.9188], ["H", 0.2233, 0.0306, 0.8498], ["H", 0.2232, 0.2135, 0.9212]]}, "structure_after_r2scan": {"lattice_angstrom": [[11.424, 0.0, 0.0], [-5.712, 9.894, 0.0], [0.0, 0.0, 26.751]], "sites_fractional": [["W", 0.1794, 0.6546, 0.0565], ["Se", 0.8468, 0.3215, 0.9946], ["Se", 0.846, 0.3212, 0.1199], ["W", 0.3475, 0.9877, 0.0556], ["Se", 0.013, 0.6537, 0.9935], ["Se", 0.0128, 0.6542, 0.1188], ["W", 0.1807, 0.1568, 0.0552], ["Se", 0.8451, 0.8198, 0.9947], ["Se", 0.8511, 0.824, 0.119], ["W", 0.3478, 0.4879, 0.0571], ["Se", 0.0088, 0.1525, 0.9952], ["Se", 0.0136, 0.1539, 0.119], ["W", 0.5098, 0.8177, 0.0563], ["Se", 0.18, 0.4868, 0.9946], ["Se", 0.1813, 0.4891, 0.1193], ["W", 0.5144, 0.3215, 0.0571], ["Se", 0.1807, 0.9888, 0.9929], ["Se", 0.1824, 0.992, 0.1164], ["W", 0.68, 0.6536, 0.0578], ["Se", 0.351, 0.3244, 0.9946], ["Se", 0.3462, 0.32, 0.1194], ["W", 0.8448, 0.9869, 0.0572], ["Se", 0.514, 0.653, 0.9943], ["Se", 0.513, 0.6543, 0.12], ["W", 0.6801, 0.1543, 0.057], ["Se", 0.3452, 0.8194, 0.9932], ["Se", 0.3452, 0.8212, 0.1191], ["W", 0.8464, 0.4877, 0.0567], ["Se", 0.515, 0.1558, 0.994], ["Se", 0.5129, 0.1533, 0.1191], ["W", 0.015, 0.8213, 0.0558], ["Se", 0.68, 0.4887, 0.9946], ["Se", 0.6805, 0.4871, 0.1201], ["W", 0.0123, 0.3211, 0.0574], ["Se", 0.6765, 0.9842, 0.995], ["Se", 0.6753, 0.9842, 0.1184], ["Al", 0.6474, 0.3058, 0.6728], ["Al", 0.8052, 0.6588, 0.2969], ["N", 0.2845, 0.6373, 0.3893], ["Al", 0.7366, 0.1312, 0.4638], ["Al", 0.903, 0.2473, 0.3376], ["Al", 0.444, 0.5981, 0.6097], ["N", 0.6536, 0.3622, 0.3791], ["N", 0.8153, 0.1202, 0.8876], ["Al", 0.0123, 0.6682, 0.6153], ["Al", 0.2279, 0.4899, 0.2342], ["N", 0.0627, 0.4167, 0.333], ["Al", 0.8035, 0.8042, 0.3897], ["Al", 0.3093, 0.3236, 0.394], ["N", 0.1247, 0.8489, 0.2108], ["Al", 0.9885, 0.1286, 0.8841], ["N", 0.0122, 0.2153, 0.8155], ["N", 0.1738, 0.9524, 0.8277], ["N", 0.1358, 0.9822, 0.3397], ["N", 0.6602, 0.7542, 0.5061], ["Al", 0.2249, 0.3034, 0.8349], ["N", 0.4512, 0.9908, 0.7886], ["Al", 0.615, 0.2951, 0.4936], ["Al", 0.9137, 0.8123, 0.7134], ["N", 0.4739, 0.4917, 0.3864], ["N", 0.3103, 0.7413, 0.684], ["Al", 0.2522, 0.3741, 0.6978], ["N", 0.1654, 0.2346, 0.8966], ["N", 0.4079, 0.9675, 0.6149], ["Al", 0.082, 0.3876, 0.7891], ["N", 0.8364, 0.1976, 0.401], ["Al", 0.6905, 0.5509, 0.6025], ["N", 0.8874, 0.9668, 0.4357], ["N", 0.6213, 0.1889, 0.4437], ["Al", 0.8211, 0.5335, 0.519], ["N", 0.3611, 0.56, 0.285], ["Al", 0.3804, 0.2462, 0.6882], ["N", 0.9395, 0.7118, 0.4987], ["Al", 0.7322, 0.0743, 0.7393], ["N", 0.1145, 0.8572, 0.5915], ["Al", 0.2985, 0.1409, 0.326], ["Al", 0.2107, 0.9793, 0.4104], ["Al", 0.3123, 0.1618, 0.4876], ["N", 0.9929, 0.7043, 0.6854], ["N", 0.2481, 0.9589, 0.7084], ["N", 0.1494, 0.3232, 0.4236], ["N", 0.705, 0.9701, 0.5934], ["Al", 0.3553, 0.3262, 0.5803], ["Al", 0.2681, 0.7793, 0.4204], ["N", 0.2653, 0.4557, 0.6302], ["N", 0.6405, 0.4731, 0.4846], ["N", 0.1314, 0.3115, 0.2337], ["Al", 0.1967, 0.0763, 0.7601], ["N", 0.0006, 0.9617, 0.7583], ["Al", 0.9096, 0.0319, 0.7932], ["Al", 0.1452, 0.3109, 0.3032], ["Al", 0.473, 0.1396, 0.5853], ["Al", 0.64, 0.5005, 0.4092], ["N", 0.113, 0.7826, 0.4048], ["Al", 0.7273, 0.9253, 0.8621], ["Al", 0.2714, 0.6427, 0.3147], ["N", 0.1436, 0.4524, 0.722], ["N", 0.2715, 0.2784, 0.5203], ["Al", 0.9502, 0.6527, 0.4285], ["N", 0.8121, 0.8403, 0.3221], ["Al", 0.4332, 0.9656, 0.3296], ["N", 0.5528, 0.5434, 0.8251], ["Al", 0.4636, 0.0003, 0.4725], ["Al", 0.9773, 0.1501, 0.2373], ["Al", 0.9658, 0.1686, 0.4308], ["N", 0.4656, 0.1486, 0.3208], ["N", 0.4533, 0.7234, 0.7672], ["N", 0.5458, 0.8028, 0.8632], ["Al", 0.1408, 0.7335, 0.252], ["N", 0.9426, 0.978, 0.5478], ["N", 0.4534, 0.1424, 0.5173], ["Al", 0.7967, 0.3717, 0.7692], ["N", 0.9098, 0.9247, 0.6616], ["Al", 0.6028, 0.0319, 0.6296], ["Al", 0.2711, 0.6152, 0.7671], ["N", 0.6535, 0.4697, 0.6626], ["N", 0.2794, 0.7981, 0.4926], ["N", 0.1397, 0.4724, 0.5183], ["N", 0.3577, 0.1891, 0.6197], ["N", 0.4192, 0.7233, 0.571], ["N", 0.3157, 0.2311, 0.7996], ["N", 0.5674, 0.7045, 0.662], ["Al", 0.6644, 0.8723, 0.3323], ["Al", 0.3182, 0.7785, 0.6104], ["Al", 0.1089, 0.7999, 0.3373], ["Al", 0.589, 0.8515, 0.5427], ["N", 0.8298, 0.3911, 0.7002], ["Al", 0.9704, 0.8909, 0.6024], ["N", 0.8059, 0.6496, 0.3957], ["N", 0.9748, 0.6539, 0.2997], ["N", 0.6463, 0.3892, 0.7878], ["Al", 0.5918, 0.5712, 0.6977], ["N", 0.137, 0.6092, 0.6106], ["N", 0.9052, 0.1908, 0.4969], ["N", 0.9486, 0.4274, 0.8117], ["N", 0.5963, 0.9752, 0.3091], ["Al", 0.4997, 0.1807, 0.3939], ["Al", 0.2572, 0.99, 0.6349], ["Al", 0.2035, 0.5635, 0.6661], ["N", 0.72, 0.1946, 0.7838], ["N", 0.945, 0.2978, 0.6064], ["Al", 0.7332, 0.8402, 0.6319], ["N", 0.6187, 0.4811, 0.2903], ["N", 0.4286, 0.4241, 0.7172], ["N", 0.387, 0.9677, 0.4046], ["N", 0.6175, 0.7873, 0.3947], ["Al", 0.9672, 0.8485, 0.2145], ["Al", 0.1141, 0.4716, 0.3976], ["N", 0.812, 0.6991, 0.2289], ["N", 0.7917, 0.7359, 0.5947], ["N", 0.9766, 0.1486, 0.3126], ["Al", 0.5559, 0.1904, 0.7822], ["N", 0.1906, 0.1885, 0.7015], ["N", 0.2694, 0.8114, 0.3071], ["Al", 0.0145, 0.9995, 0.4862], ["Al", 0.7828, 0.3317, 0.4073], ["Al", 0.1145, 0.4419, 0.5856], ["Al", 0.2761, 0.887, 0.8049], ["N", 0.5025, 0.1933, 0.7139], ["Al", 0.4917, 0.7858, 0.7028], ["N", 0.9048, 0.951, 0.8588], ["N", 0.9006, 0.1572, 0.7102], ["N", 0.7562, 0.656, 0.7342], ["N", 0.5813, 0.9771, 0.6964], ["Al", 0.8114, 0.3452, 0.5857], ["Al", 0.443, 0.6277, 0.4104], ["Al", 0.8504, 0.2304, 0.8315], ["Al", 0.541, 0.5618, 0.5079], ["Al", 0.9321, 0.3095, 0.6787], ["Al", 0.6852, 0.8722, 0.454], ["Al", 0.8213, 0.7814, 0.5282], ["Al", 0.2342, 0.3953, 0.4865], ["N", 0.8023, 0.0994, 0.2195], ["Al", 0.5398, 0.8864, 0.8038], ["Al", 0.7092, 0.1198, 0.2696], ["N", 0.1341, 0.5742, 0.2483], ["N", 0.7275, 0.9641, 0.7905], ["Al", 0.8773, 0.1044, 0.5608], ["N", 0.7923, 0.3009, 0.2952], ["N", 0.393, 0.5689, 0.4778], ["N", 0.7958, 0.3565, 0.5168], ["N", 0.292, 0.2962, 0.3243], ["Al", 0.1655, 0.7707, 0.7127], ["N", 0.2609, 0.4867, 0.8165], ["N", 0.1751, 0.7112, 0.7807], ["Al", 0.4601, 0.6388, 0.8283], ["N", 0.9036, 0.6786, 0.8244], ["Al", 0.9836, 0.9908, 0.3103], ["Al", 0.4346, 0.0067, 0.7143], ["Al", 0.9851, 0.8636, 0.8284], ["Al", 0.728, 0.5819, 0.7991], ["Al", 0.0107, 0.6091, 0.8143], ["Al", 0.9773, 0.4851, 0.289], ["N", 0.9591, 0.4777, 0.431], ["Al", 0.6356, 0.3268, 0.3125], ["Al", 0.3036, 0.651, 0.5129], ["Al", 0.4485, 0.4731, 0.3144], ["Al", 0.9614, 0.3834, 0.4915], ["Al", 0.4719, 0.3846, 0.7819], ["N", 0.6045, 0.9599, 0.4865], ["Al", 0.0052, 0.0811, 0.6978], ["N", 0.5123, 0.5002, 0.5761], ["O", 0.9982, 0.0022, 0.2405], ["N", 0.6478, 0.2136, 0.6146], ["N", 0.3403, 0.1845, 0.4153], ["N", 0.8455, 0.5277, 0.5893], ["Al", 0.134, 0.8322, 0.5148], ["N", 0.1648, 0.988, 0.4786], ["Al", 0.8218, 0.5543, 0.6945], ["H", 0.2065, 0.9433, 0.2107], ["H", 0.73, 0.7052, 0.2175], ["H", 0.6192, 0.4887, 0.2521], ["H", 0.7535, 0.0009, 0.2085], ["H", 0.5534, 0.507, 0.8601], ["H", 0.7734, 0.136, 0.9182], ["H", 0.2225, 0.0343, 0.8506], ["H", 0.2196, 0.2117, 0.9203]]}, "definitions": "The barrier for holes is the channel's valence edge less the insulator's, and that for electrons is the insulator's conduction edge less the channel's. By our own rule, the glass's valence edge passes over one filled level for every 20 anions, which in oxides usually puts it 0.2 to 0.7 eV under the highest, and with nitrogen can put it further. Its conduction edge passes over up to as many empty levels that are spread over fewer than ten atoms.", "run_times": ["r²SCAN and HSE06 on the channel in our DFT code, 2 runs (3 to 12 atoms): 24 to 45 s each on 16 vCPUs (AMD EPYC, Intel Xeon).", "melt, quench and vibrations of the glass with PET-MAD, 6 runs (142 atoms): 3,089 to 3,964 s each on 4 vCPUs (AMD EPYC).", "r²SCAN relaxation of the glass in our DFT code, 6 runs (142 atoms): 77 to 174 s each on 16 vCPUs (AMD EPYC, Intel Xeon).", "levels of the glass in our DFT code, once with HSE06 and twice with dielectric-dependent PBE0, 6 runs (142 atoms): 147 to 551 s each on 16 vCPUs (AMD EPYC, Intel Xeon).", "melt and quench of the film with PET-MAD, 16 runs (181 atoms): 1,094 to 1,761 s each on 4 vCPUs (Intel Xeon).", "relaxation of the sheet on the film with PET-MAD and D3, 16 runs (217 atoms): 174 to 1,073 s each on 4 vCPUs (AMD EPYC, Intel Xeon).", "r²SCAN+rVV10 relaxation of the stack in our DFT code, 16 runs (217 atoms): 68 to 181 s each on 16 vCPUs (AMD EPYC, Intel Xeon)."]}